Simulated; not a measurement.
{"formula": "Mo2FeB2", "space_group": "P4/mbm", "property": "orbital make-up of the electronic states", "method": {"name": "r²SCAN, with Löwdin's projections of the states", "program": "our DFT code", "known_error": "In our tests on 61 crystals, our DFT code and VASP agreed within 0.05 eV on a centre and 1 point on a share nine times in ten, but another choice of orbitals often changes a share by 10 to 60% of itself, and typically moves a centre by 0.1 eV, or by 0.3 for an early metal's d and 0.7 for a metal's p."}, "notes": ["Our DFT code projects the states on free atoms' orbitals, made orthogonal by Löwdin's method, and our own script averages over energy, so counts and shares are approximate.", "A shell's centre is the mean energy of the middle 80% of its filled states, over all its element's atoms, and its marks are the means around their 10% and 90% points. Its count includes its share of the bonds, so a formally empty shell has one too.", "Energies are from the Fermi level, and states are counted down to −12 eV, or −17 for Mo 4d and B 2p. A shell may have gaps between its marks, so its centre is a mean and needn't be a level. Weight in a distant band can pull a mark far out, and the centre too.", "Densities of states are of both spins, and are converged to about 5%, except beside narrow peaks and in dips. Those at the Fermi level are averaged over about 0.1 eV, so beside a steep edge they take in its tail.", "The rest of the states lies in shells that aren't named, such as most elements' outer s, or in no orbital, as between the atoms. Most metals' empty p shells aren't projected on, so their neighbours' counts and shares take in part of that weight.", "The remaining notes are on the crystal's structure and ground state.", "r²SCAN can give a metal moments that are too large, or that the real one lacks, and can choose the wrong order."], "caution": "The crystal's structure or ground state is in some doubt; see the notes after the results.", "values": {"filled_shells": {"Mo 4d": {"electrons_per_atom": 5.2, "centre_eV": -3.69, "lower_mark_eV": -7.4, "upper_mark_eV": -1.0}, "Fe 3d": {"electrons_per_atom": 6.6, "centre_eV": -3.29, "lower_mark_eV": -5.3, "upper_mark_eV": -1.3}, "B 2p": {"electrons_per_atom": 2.5, "centre_eV": -4.85, "lower_mark_eV": -8.2, "upper_mark_eV": -2.4}}, "states_at_the_fermi_level_per_eV_per_atom": 0.38, "mean_states_per_eV_per_atom_in_ranges_from_the_fermi_level": {"−1.5 to 0 eV": 0.38, "−0.3 to 0 eV": 0.34, "0 to 0.3 eV": 0.4, "0 to 1.5 eV": 0.65}, "shares_at_the_fermi_level_percent": {"Mo 4d": 62, "Fe 3d": 26, "B 2p": 9, "the rest": 4}, "states_at_the_fermi_level_per_eV_per_atom_of_its_element": {"Mo 4d": 0.59, "Fe 3d": 0.5, "B 2p": 0.082}}, "structure": {"cell": {"a": 5.797, "c": 3.13}, "sites": [["Mo", "4g", 0.1775, 0.6775, 0], ["Fe", "2b", 0, 0, 0.5], ["B", "4h", 0.3889, 0.8889, 0.5]], "relaxed_in": "r²SCAN", "starting_structure": "a calculated one from the Materials Project"}, "ground_state": {"method": "r²SCAN", "program": "our DFT code", "energy_above_hull_meV_per_atom": 0, "magnetic_order": "antiferromagnetic"}, "notes_on_the_results": {"notes": ["Within 1.5 eV of the Fermi level the density of states, per eV and atom and averaged over about 0.1 eV, is highest (0.85) at +0.90 eV. Within 1.5 eV of the Fermi level it is lowest (0.23) at −0.50 eV.", "The remaining notes are on the crystal's structure and ground state.", "Learned potentials relaxed some other structures of this formula and put them higher, and DFT didn't calculate them, so one may still be lower."]}, "run_times": {"this_property": ["Our DFT code, r²SCAN single point with density of states (20 atoms, 6×6×6 k-mesh, 1,584-point k-mesh for the density of states, spin-polarised): 26 s on 16 vCPUs (AMD EPYC)."]}}